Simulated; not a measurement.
{"formula": "La2W2O9", "space_group": "P-1", "property": "core-level binding energy in X-ray photoemission", "of": {"line": "W 4f7/2"}, "method": {"name": "HSE06 without the valence electrons' spin–orbit coupling, with a core electron taken out of one atom in a supercell of 52 atoms, and the valence electrons relaxed (ΔSCF)", "program": "dft", "known_error": "In our tests without moments, this calculation in HSE06 put 15 measured lines of elements past Ti too low by 0.4 to 2.8 eV, so only differences between one element's crystals should be set against measurements."}, "notes": ["The hole leaves the supercell charged. The DFT code adds 0.51 eV for its periodic images, with the electrons' permittivity of 4.2 to 4.9 that it gives in r²SCAN.", "Counted from the valence band's top, an energy tells as much of that top as of the atom's charge, and a spectrum that is counted from the Fermi level would lie higher.", "The sites of W are numbered as the structure lists them, and a value without a site is the mean over its atoms.", "The energies are the calculation's own, with no measured line to set their scale. In the supercell, the DFT code's search for a lower state of the electrons was off. Satellites, vibrations and surfaces are left out.", "The remaining notes are on the crystal's structure and ground state.", "In a wide-gap oxide of Ti, V, Nb, Ta, Mo or W, the gap in r²SCAN is typically 0 to 15% below the measured edge of absorption, by our tests."], "structure": {"cell": {"a": 7.048, "b": 7.292, "c": 7.304, "alpha": 70.42, "beta": 83.41, "gamma": 84.98}, "sites": [["La", "2i", 0.124, 0.4123, 0.2708], ["La", "2i", 0.3427, 0.8486, 0.742], ["W", "2i", 0.2219, 0.9385, 0.2711], ["W", "2i", 0.3435, 0.3543, 0.7971], ["O", "2i", 0.0091, 0.0955, 0.2288], ["O", "2i", 0.1581, 0.7459, 0.4909], ["O", "2i", 0.1545, 0.354, 0.65], ["O", "2i", 0.1818, 0.5282, 0.9038], ["O", "2i", 0.2275, 0.8181, 0.0887], ["O", "2i", 0.3127, 0.0899, 0.4166], ["O", "2i", 0.3564, 0.1973, 0.0544], ["O", "2i", 0.4786, 0.4649, 0.292], ["O", "2i", 0.4873, 0.1542, 0.7233]], "relaxed_in": "r²SCAN", "starting_structure": "a measured one from the Crystallography Open Database"}, "values": {"binding_energy_from_the_valence_band_top_eV": 32.35, "binding_energy_from_the_valence_band_top_by_site_eV": {"W1": 32.22, "W2": 32.48}, "counted_from": "the valence band's top"}, "ground_state": {"method": "r²SCAN", "program": "dft", "energy_above_hull_meV_per_atom": 0, "magnetic_order": "none"}, "notes_on_the_results": {"notes": ["The same calculation in plain r²SCAN gives a mean of 33.37 eV. Part of that difference is the core's own, and alike in all of the element's crystals."]}, "run_times": {"this_property": ["HSE06 single point (26 atoms, 16 k-points): 33 s on 16 vCPUs (AMD EPYC).", "r²SCAN DFPT permittivity and Born charges with their ground state (26 atoms, 36 k-points, further k-points of its own for the field's response): 4 s on one H100 GPU.", "pydefect, image-charge correction: 2 s on 4 vCPUs (Intel Xeon).", "HSE06 ΔSCF core-level binding energy from a ground state and a spin-polarised core-hole run, 2 runs (52 atoms, 8 k-points): 42 to 48 min each on 16 vCPUs (AMD EPYC).", "r²SCAN single point (26 atoms, 16 k-points): 15 s on 4 vCPUs (AMD EPYC).", "r²SCAN ΔSCF core-level binding energy from a ground state and a spin-polarised core-hole run, 2 runs (52 atoms, 8 k-points): 54 to 59 s each on 16 vCPUs (AMD EPYC).", "Together these used 25 vCPU-hours and 4 s of an H100."]}}